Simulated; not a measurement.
{"formula": "K2Bi2Al2O7", "space_group": "P-3m1", "property": "band gap", "method": {"name": "HSE06, without phonons or spin–orbit coupling, but for the values that name the coupling", "program": "dft", "known_error": "In our tests on crystals other than halides to which it gave 4 to 6 eV, HSE06 missed 14 measured band gaps by 0.4 eV on average, nearly always too narrow, and 28 edges of absorption by as much, either way."}, "notes": ["HSE06's band edges were sought on its k-mesh, at points where the ground state's bands lie at or near their edges, and where its own levels pointed to a narrower gap. So a place that symmetry doesn't fix is usually taken from those bands, and is only rough.", "The change that spin–orbit coupling makes to the gap is from HSE06 made self-consistent with it.", "Coordinates of k are in the reciprocal axes of the conventional cell."], "structure": {"cell": {"a": 5.744, "c": 8.059}, "sites": [["K", "2d", "1/3", "2/3", 0.4166], ["Bi", "2d", "1/3", "2/3", 0.8556], ["Al", "2c", 0, 0, 0.2155], ["O", "1a", 0, 0, 0], ["O", "6i", 0.1659, 0.8341, 0.7076]], "relaxed_in": "r²SCAN", "starting_structure": "a calculated one, made by putting other elements into a structure from the Materials Project or the Crystallography Open Database and relaxing it with the learned potential PET-OMat"}, "values": {"band_gap_eV": 4.5, "gap_type": "indirect", "valence_top_at": "Γ", "conduction_bottom_at": "K", "least_direct_gap_eV": 4.7, "least_direct_gap_at": "near k = (0.32, 0.32, 0)", "band_gap_with_spin_orbit_eV": 4.49, "least_direct_gap_with_spin_orbit_eV": 4.64}, "ground_state": {"method": "r²SCAN", "program": "dft", "energy_above_hull_meV_per_atom": 11, "band_gap_eV": 3.57, "band_gap_with_spin_orbit_eV": 3.53, "magnetic_order": "none"}, "run_times": {"this_property": ["HSE06 single point with band energies, 2 runs (13 atoms): 12 s (18 k-points, bands at 1 k-point) and 18 s (36 k-points, bands at 6 k-points) on 16 vCPUs (AMD EPYC).", "HSE06+SOC single point with band energies (13 atoms, 18 k-points, bands at 1 k-point): 47 s on 16 vCPUs (AMD EPYC).", "Together these used 21 vCPU-minutes."]}}